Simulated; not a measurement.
{"formula": "Ho2In", "space_group": "P6_3/mmc", "property": "optical response and colour of a metal", "method": {"name": "r²SCAN", "program": "our DFT code", "known_error": "In our tests on 21 metals, its reflectance near 633 nm missed the measured one by 4 percentage points in the median, but by 19 to 28 in copper, TiN and AuAl₂, and in an earlier test by 38 in VN."}, "notes": ["The spectrum is that of independent particles, without local fields or spin–orbit coupling. The free electrons' damping isn't calculated, but taken as 0.1 eV. The transitions between bands are smeared by 0.1 eV, and their lifetimes, which would smooth peaks and dips, are left out.", "A reflectance is a flat surface's at normal incidence, and the colour is that of its mirror reflection in daylight. They and ε are means over polarisations. The film is free-standing and has that mean ε, and the sunlight is AM1.5G. The sphere is far smaller than the wavelength, and a value for a range is a mean over photon energy. The dip is the lowest clear local minimum from 390 to 750 nm, and its place is only rough.", "These are the figures of the magnetic order that is given, and can change much with that order. The plasma energy and colour can be far off if the moments are false. The 4f electrons of Ho are held in the core, so every transition from or to them is missing.", "The lowest plasmon is taken as the first energy at which ε₁ rises through zero with an ε₂ under 2, or under 5 if that zero is sharp. The strongest peak of energy loss can lie far higher. Over 8 eV ε₁ often grazes zero, so the plasmon can be many eV wide, and another zero could have counted. Its energy hasn't been tested against measurement.", "The remaining notes are on the crystal's structure and ground state.", "Ho is calculated as trivalent, with its 4f electrons held in the core, so their moment and levels are left out. Its PAW file is pslibrary's, regenerated with an added f projector that was set by agreement with VASP."], "caution": "The crystal's structure or ground state is in some doubt; see the notes after the results.", "values": {"unscreened_plasma_energy_of_free_electrons_eV": 2.97, "least_unscreened_plasma_energy_over_polarisations_eV": 2.67, "polarisation_of_plasmon_and_onset": "along c", "lowest_plasmon_eV": 13.16, "interband_onset_eV": null, "reflectance_percent": {"450 nm": 43, "550 nm": 47, "633 nm": 51, "650 nm": 52}, "permittivity_at_633_nm": {"ε1": -1.2, "ε2": 15}, "dip_in_reflectance": {"wavelength_nm": 390, "reflectance_percent": 40}, "interband_ε2": {"0.5 eV": 24, "0.75 eV": 21, "1 eV": 26, "1.25 eV": 31, "1.5 eV": 27, "2 eV": 15, "3 eV": 10, "5 eV": 7.4}, "plasmonic_quality_−ε1/ε2_at_633_nm": 0.08, "colour_CIELAB": {"L*": 75, "a*": 2, "b*": 5, "C*": 5}, "sunlight_absorbed_by_an_opaque_piece_percent": 47, "daylight_through_a_10_nm_film_percent": 32, "width_of_hyperbolic_range_eV": 0.0, "absorption_of_a_small_sphere_in_water_um2_per_um3": {"400 to 700 nm": 19, "700 to 1350 nm": 5.0}, "mean_interband_ε2_from_800_to_2500_nm": 26}, "structure": {"cell": {"a": 5.334, "c": 6.675}, "sites": [["Ho", "2a", 0, 0, 0], ["Ho", "2c", "1/3", "2/3", 0.25], ["In", "2d", "1/3", "2/3", 0.75]], "relaxed_in": "r²SCAN", "starting_structure": "a measured one from the Crystallography Open Database"}, "ground_state": {"method": "r²SCAN", "program": "our DFT code", "energy_above_hull_meV_per_atom": 0, "magnetic_order_without_4f_moments": "ferromagnetic", "kind_of_order_is_decided_in_this_method": false}, "notes_on_the_results": {"notes": ["The free electrons' plasma energy is 2.97 eV (2.7 across c and 3.5 along c). The plasmon is given for light polarised along c, where the crystal conducts best. That polarisation's ε₁ first rises through zero at 0.70 eV, but with an ε₂ of 27 that is too damped to count as a plasmon. The lowest zero that is sharp, or has little loss, is the plasmon at 13.16 eV.", "Up to 8 eV, the mean ε₂ of the transitions between bands has local peaks of 31 at 1.2 eV and 6.0 at 6.6 eV. For light polarised along c, the ε₂ of the transitions between bands is already over 1 at 0.3 eV, the lowest energy that is looked at, so no onset is given. A clear window, in which it stays under 1 just above the plasmon, is looked for only where the plasmon lies under 5 eV.", "At 633 nm, depending on the polarisation, it reflects 52% across c and 49% along c, a contrast of 3 points.", "The absorption of a small sphere of it in water has no strong, clear peak between 0.5 and 5 eV, but rises to 73 μm² per μm³ by 5 eV. The sphere's plasmon needs ε₁ near −3.5 and a small ε₂.", "From 1.17 eV to 1.60 eV, ε₁ is negative for one polarisation and positive for another, and that is the widest of several such stretches. But to count as hyperbolic it has to be larger in size than ε₂ in both, and no such range is 0.05 eV wide. Within that stretch it comes nearest at 1.45 eV, where ε is 4.7 + 30i across c and −3.5 + 23i along c.", "The remaining notes are on the crystal's structure and ground state.", "An estimate puts this formula's other structure higher. It rests on a stored DFT result in VASP's r²SCAN, shifted by a fit to the scale of our DFT code's r²SCAN. Only the shift depends on a structure that a learned potential relaxed.", "The magnetic order is undecided, since the lowest states are too close to rank with confidence. DFT often gives a metal weak moments, outside its 4f shells, that the real one lacks, so this one's may not be real."]}, "run_times": {"this_property": ["Our DFT code, r²SCAN single point with independent-particle optics (6 atoms, 800 k-points, 66 empty bands, spin-polarised): 18 min on 4 vCPUs (AMD EPYC)."]}}